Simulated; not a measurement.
{"formula": "Mg12InGa6", "space_group": "R-3", "property": "optical response and colour of a metal", "method": {"name": "r²SCAN", "program": "dft", "known_error": "In our tests on 21 metals, its reflectance near 633 nm missed the measured one by 4 percentage points in the median, but by 19 to 28 in copper, TiN and AuAl₂, and in an earlier test by 38 in VN."}, "notes": ["The spectrum is that of independent particles, without local fields or spin–orbit coupling. The free electrons' damping isn't calculated, but taken as 0.1 eV. The transitions between bands are smeared by 0.1 eV, and their lifetimes, which would smooth peaks and dips, are left out.", "A reflectance is a flat surface's at normal incidence, and the colour is that of its mirror reflection in daylight. They and ε are means over polarisations. The film is free-standing and has that mean ε, and the sunlight is AM1.5G. The sphere is far smaller than the wavelength, and a value for a range is a mean over photon energy.", "The lowest plasmon is taken as the first energy at which ε₁ rises through zero with an ε₂ under 2, or under 5 if that zero is sharp. The strongest peak of energy loss can lie far higher. Over 8 eV ε₁ often grazes zero, so the plasmon can be many eV wide, and another zero could have counted. Its energy hasn't been tested against measurement."], "structure": {"cell": {"a": 13.203, "c": 7.549}, "sites": [["Mg", "18f", 0.0047, 0.1386, 0.6623], ["Mg", "18f", 0.0639, 0.5652, 0.6702], ["In", "3a", 0, 0, 0], ["Ga", "18f", 0.0252, 0.2745, 0.3353]], "relaxed_in": "r²SCAN", "starting_structure": "a calculated one from the Alexandria database"}, "values": {"unscreened_plasma_energy_of_free_electrons_eV": 5.26, "least_unscreened_plasma_energy_over_polarisations_eV": 5.2, "polarisation_of_plasmon_and_onset": "none, as they are those of the mean ε", "lowest_plasmon_eV": 12.42, "interband_onset_eV": null, "reflectance_percent": {"450 nm": 85, "550 nm": 85, "633 nm": 84, "650 nm": 84}, "permittivity_at_633_nm": {"ε1": -36, "ε2": 24}, "interband_ε2": {"0.5 eV": 210, "0.75 eV": 111, "1 eV": 87, "1.25 eV": 61, "1.5 eV": 47, "2 eV": 22, "3 eV": 6.6, "5 eV": 1.4}, "plasmonic_quality_−ε1/ε2_at_633_nm": 1.5, "colour_CIELAB": {"L*": 94, "a*": 0, "b*": 0, "C*": 0}, "sunlight_absorbed_by_an_opaque_piece_percent": 16, "daylight_through_a_10_nm_film_percent": 14, "width_of_hyperbolic_range_eV": 0.0, "absorption_of_a_small_sphere_in_water_um2_per_um3": {"400 to 700 nm": 5.5, "700 to 1350 nm": 1.6}, "mean_interband_ε2_from_800_to_2500_nm": 92}, "ground_state": {"method": "r²SCAN", "program": "dft", "energy_above_hull_meV_per_atom": 75, "magnetic_order": "none"}, "notes_on_the_results": {"notes": ["The free electrons' plasma energy is 5.26 eV (5.2 across c and 5.4 along c). With the transitions between bands, the lowest plasmon lies at 12.42 eV, where the mean ε₁ rises through zero and ε₂, with the free electrons' part, is 0.09.", "The mean ε₂ of the transitions between bands is already over 1 at 0.3 eV, the lowest energy that is looked at, so no onset is given. A clear window, in which it stays under 1 just above the plasmon, is looked for only where the plasmon lies under 5 eV.", "At 633 nm, depending on the polarisation, it reflects 83% across c and 86% along c, a contrast of 3 points.", "The absorption of a small sphere of it in water has no strong, clear peak between 0.5 and 5 eV, but rises to 99 μm² per μm³ by 5 eV. The sphere's plasmon needs ε₁ near −3.5 and a small ε₂."]}, "run_times": {"this_property": ["r²SCAN single point with independent-particle optics (19 atoms, 200 k-points, 100-point k-mesh for the optics, 217 bands, k·p interpolation between the k-points): 70 s on 16 vCPUs (Intel Xeon)."]}}